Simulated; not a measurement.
{"fragment": "SiI3OH", "formula": "SiHOI3", "face": "Mo₅Si₃(110)", "about": "Part of a network of reactions for the thermal atomic layer deposition of Mo5Si3 on itself. The slab was cut from the crystal at rev-vdW-DF2's lattice (a = 9.661, c = 4.905 Å), and is 6.8 Å thick, with its lowest 39% of atoms held and Si outermost. In rev-vdW-DF2 it had the lowest surface energy of 18 endings of 3 low-index faces that aren't polar, each in its smallest cell, at chemical potentials midway between those of the film's equilibria with its two neighbouring solids. In rev-vdW-DF2's tests of this slab with Cl, CO and an adatom, a finer k-mesh than the energies' moved an energy of adsorption by up to 0.01 eV (0.7%), a wider cell (where the site was the same) by 0.010 eV (0.5%), and more held layers by 0.11 eV (5.8%), where the percentages are of those energies' mean size.", "method": "Plane-wave PAW DFT. rev-vdW-DF2 made the structures and vibrations, from starts that learned potentials proposed, and r²SCAN+rVV10, optB88-vdW and RPBE are single points on those structures. optB88-vdW is close kin to rev-vdW-DF2, so their agreement shows little, and RPBE has no dispersion, so it binds large fragments too weakly. A star marks what is adsorbed. Each fragment is alone in its cell on a clean face, where a film that grows is crowded and rough. Energies are electronic, with no zero-point energy unless they say so. The slab is Mo30Si24, with its lowest 21 atoms held, in a cell of 1.01 nm² by 25 Å, with a dipole correction. Its k-mesh is 2×2 shifted for structures and 3×3 for energies, which are extrapolated from a Gaussian smearing of 0.2 eV. Each energy had a search for lower electronic states. rev-vdW-DF2's also tested for a magnet, and the other methods have spin only where it found one. Free molecules and solids were relaxed in rev-vdW-DF2 too, in cells and meshes of their own, and each method has one cutoff for them and the slab. Atoms count as bonded within 1.22 times the sum of their covalent radii plus 0.1 Å, and hollows of different stacking aren't told apart. Wavenumbers are with the slab held still, so by the reduced mass the stretch of a bond to one of its atoms is too low, by up to about half where that atom is much the lighter.", "search": "The learned potential PET-MAD relaxed 112 starts, which were made by bringing the free molecule down onto the face, so a form that lies behind a barrier isn't among them. It then tried 96 changes to the lowest. Another learned potential relaxed 144 more starts. DFT relaxed 5 of the proposed structures.", "known_errors": ["Against 9 binding energies of H, O and small molecules on Ru, Rh and Ir, derived from measurements, the mean absolute error was 0.33 eV (29% of the mean size) in rev-vdW-DF2, 0.49 (43%) in r²SCAN+rVV10, 0.33 (29%) in optB88-vdW and 0.29 (25%) in RPBE. In rev-vdW-DF2, all of them were too strong. RPBE's error is mostly that of NH₃ and two alkanes, which it binds too weakly or not at all. In rev-vdW-DF2, 7 differences between them of over 0.2 eV (0.61 on average) were 25% off, and 100% had the right sign. So rev-vdW-DF2 missed our pass mark (0.2 eV and 25%, with differences under 50% off and 85% right in sign). Trends between faces are barely tested. No measured case had a halogen, a precursor or a large ligand, or was on Mo or a compound.", "A random 75 early fragments were searched again, about three times as hard and from another seed. In rev-vdW-DF2 that found a state over 0.1 eV lower (3% of a mean formation energy) in 6 of them, by at most 0.8 eV. The larger ones among them had had about 50 to 65 starts on PET-MAD, where later ones have 112."], "adsorption_energy_eV": {"reaction": "SiI3OH(g) → SiI3OH*", "rev-vdW-DF2": -1.02, "r²SCAN+rVV10": -1.05, "optB88-vdW": -1.08, "RPBE": 0.15, "range": "1.23 eV, 149% of their mean size (0.06 eV without RPBE)", "signs": "differ, but only by RPBE's"}, "formation_energy_eV": {"reaction": "H2O(g) + SiH4(g) + 3 HI(g) → SiI3OH* + 4 H2(g)", "rev-vdW-DF2": -3.83, "r²SCAN+rVV10": -4.0, "optB88-vdW": -3.98, "RPBE": -2.27, "range": "1.73 eV, 49% of their mean size (0.17 eV without RPBE)", "signs": "agree"}, "desorption": {"about": "Whole, by detailed balance with an ideal gas, assuming that every collision sticks with no barrier, on 15 sites a nm². It may react sooner. The adsorbate's atoms vibrate harmonically on a rigid slab, with imaginary modes and those under 50 cm⁻¹ raised to that, which understates the entropy of what is loosely bound.", "°C": [200, 300, 400], "rev-vdW-DF2_zero_point_change_on_adsorbing_eV": -0.0, "free_energy_of_adsorption_at_10_Pa_eV": {"rev-vdW-DF2": [0.41, 0.7, 0.99], "r²SCAN+rVV10": [0.38, 0.67, 0.96], "optB88-vdW": [0.36, 0.65, 0.93]}, "log10_rate_constant_per_s": {"rev-vdW-DF2": [8.0, 9.7, 10.9], "r²SCAN+rVV10": [7.7, 9.5, 10.7], "optB88-vdW": [7.4, 9.2, 10.5], "range": [0.6, 0.5, 0.4]}, "unbound_at_this_structure_or_too_weakly_bound_for_a_rate_in": ["RPBE"]}, "in_rev-vdW-DF2": {"bonded": "I to 2 Mo", "bonds_to_the_slab_Å": {"I5–Mo(s)": [2.82, 2.83]}, "own_bonds_Å": {"O1–H2": 0.99, "O1–Si3": 1.62, "Si3–I4": 2.46, "Si3–I5": 2.65, "Si3–I6": 2.45}, "bader_charge_e": -0.02, "bader_charges_e": {"O1": -1.42, "H2": 0.56, "Si3": 1.96, "I4": -0.42, "I5": -0.27, "I6": -0.43}, "work_function_eV": {"clean": 4.92, "with_it": 4.35}, "d_band_centre_of_the_bonded_atoms_when_clean_eV": -0.32, "largest_move_of_a_slab_atom_Å": 0.13, "wavenumbers_cm-1": "13 17 20 37 41 62 84 92 115 157 194 220 334 391 407 759 928 3204", "structure_Å": "O1 0.00 0.00 2.23; H2 -0.01 -0.52 1.38; Si3 -1.35 0.41 3.02; I4 -2.74 -1.50 3.70; I5 -2.96 1.93 1.57; I6 -0.68 1.84 4.88; Mo(s) -1.82 2.74 -0.89; Mo(s) -3.69 0.73 -0.88"}, "run_times": ["a search for a fragment's poses with the learned potential PET-MAD (60 atoms): 492 s on 16 vCPUs (AMD EPYC).", "relaxations with a learned potential, and not DFT (60 atoms): 20 s on one shared H100.", "rev-vdW-DF2 relaxation of a slab, 7 runs (54 to 60 atoms): 20 to 313 s each on 16 vCPUs (AMD EPYC, Intel Xeon).", "rev-vdW-DF2 single point on a slab, with a search for lower electronic states, 3 runs (54 to 60 atoms): 17 to 184 s each on 16 vCPUs (AMD EPYC, Intel Xeon).", "r²SCAN+rVV10 single point on a slab, with a search for lower electronic states, 2 runs (54 to 60 atoms): 51 to 240 s each on 16 vCPUs (AMD EPYC, Intel Xeon).", "optB88-vdW single point on a slab, with a search for lower electronic states, 2 runs (54 to 60 atoms): 41 to 43 s each on 16 vCPUs (AMD EPYC, Intel Xeon).", "RPBE single point on a slab, with a search for lower electronic states, 2 runs (54 to 60 atoms): 41 to 60 s each on 16 vCPUs (Intel Xeon).", "rev-vdW-DF2 force constants of an adsorbate by finite differences in the DFT code (60 atoms): 350 s on 16 vCPUs (AMD EPYC)."]}